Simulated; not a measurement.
{"formula": "CaYCuTe2S", "space_group": "Cmcm", "property": "barrier to an ion's migration", "of": {"ion": "Cu", "charge": 1, "mechanism": "vacancy", "path": "the easiest"}, "method": {"name": "HSE06 in a supercell, on paths from nudged elastic bands in the learned potential PET-MAD", "program": "The DFT code, with UPET 0.3.1 and ASE 3.30 for the paths", "known_error": "In our tests on 21 barriers of charged defects in insulators, nearly all of them vacancies, HSE06 missed the measured one by 0.16 eV on average and was too low in 17, where r²SCAN missed by 0.13 eV."}, "notes": ["The barrier is the least energy, above the lowest form of one isolated vacancy, at which the hops that were found join into an endless path. The energy to make the vacancy, its binding to other defects, and zero-point motion are left out.", "The supercell has 60 atoms and repeats every 10.4 Å, with the crystal's lattice held. The vacancy is made by removing Cu⁺, against a uniform background charge, so no polaron goes with it. The lattice is r²SCAN's, and HSE06's own could give another barrier. The potential has no notion of charge, so its own energies may be those of another charge.", "The potential's own figures and the size corrections come from structures that the learned potential PET-MAD relaxed and DFT didn't. The potential was trained on r²SCAN, and has no notion of charge.", "Each energy has its own size correction, for the strain between the defect and its periodic copies, which the potential finds in a cell of 240 atoms.", "HSE06 samples the supercell's whole zone with a mesh of 4 k-points.", "The search follows a limited number of forms and hops, and can miss a lower path.", "Fixed settings of the search for hops, unless a run says otherwise: BFGS relaxes the defect's forms to 0.015 eV/Å or for 150 steps, whichever comes first. Each hop is first relaxed halfway along, in up to 5 of the roomiest ways past the atoms in between. Only hops that may bear on a barrier, and a few more, get a band, by one of those ways. Another way gets one only if its middle lies below that band's top, so a lower way can be missed. A band starts with 5 to 9 images between its ends, and has springs of 1 eV/Å² and the improved tangent. FIRE moves it to 0.3 eV/Å or for 25 steps, and then, with its top image climbing and looser limits for the others, to 0.04 eV/Å or for 80 steps. A band that passes a resting place is split there. A top image that hasn't settled is then moved on its own, by BFGS. A hop is given up if its ends relax to other places, if over 0.12 eV/Å is left on its top image, or if an atom jumps over 2.2 Å between images. In a larger cell BFGS relaxes each form and saddle to 0.01 eV/Å or for 110 steps, with a saddle kept from moving along its unstable mode, or along its band if none is found. It counts as lost there if its fastest atom's distance to one of its 4 nearest neighbours changes by over 0.3 Å. Any band still running 120 minutes into the search is stopped, and so is any relaxation at 180 minutes.", "Fixed settings of the denser bands in PET-MAD: up to 12 hops that still have no saddle, and may decide the easiest path or the barrier that was asked for, get such bands from two starts, and keep the lower. Those have 7 to 35 images between their ends, whatever number the run has set, and springs of 5 eV/Å². FIRE moves them whole for up to 250 steps, and only then do their top images climb, by BFGS. They are given up 220 minutes into the search, and in this potential the search's other two limits on time are 180 minutes longer than usual.", "Fixed settings of DFT's correction of a hop: it takes up to 10 quasi-Newton steps, which start from the potential's force constants and move no atom over 0.2 Å. They end once the next is predicted to change the energy by under 0.02 eV, or 0.06 after the last that is allowed, and that change is added. A saddle whose first forces reach 0.15 eV/Å (rms) is also tested by a step off it, if any step is left. HSE06 takes its own such steps after the semilocal functional's, from that one's geometry and force constants wherever it has settled the cell.", "The values leave out spin–orbit coupling.", "The remaining notes are on the crystal's structure and ground state.", "r²SCAN puts Cu's and Ag's filled d levels too high, so such a compound's gap is typically 0.6 to 1.1 eV too narrow, and can close.", "With spin–orbit coupling a gap in r²SCAN is usually too narrow, so it needn't be nearer the real one than the gap without."], "values": {"barrier_eV": 0.62, "path_crosses_the_crystal": "along a", "hops_calculated_in_DFT": [{"between": "two Cu sites", "length_Å": 4.14, "direction": "along a", "saddle_above_the_lowest_form_eV": 0.62}], "neighbours_of_the_moving_ion": {"at_the_limiting_saddle": "1 S at 2.31 Å and 4 Te at 2.88 Å", "nearest_other_atom_there": "Ca at 2.91 Å", "nearest_S_there_had_they_not_moved": "2.19 Å", "nearest_S_when_it_is_on_its_lattice_site": "2 at 2.42 Å"}, "size_correction_in_the_barrier_eV": 0.01, "by_the_learned_potential_alone": {"barrier_eV": 0.56, "energies_along_the_limiting_hop_without_size_correction_eV": [0.0, 0.13, 0.22, 0.38, 0.52, 0.55, 0.51, 0.36, 0.21, 0.13, 0.0], "limiting_hop_bows_by_Å": 1.0}}, "structure": {"cell": {"a": 4.145, "b": 13.995, "c": 10.439}, "sites": [["Ca", "4c", 0, 0.28, 0.25], ["Y", "4a", 0, 0, 0], ["Cu", "4c", 0, 0.518, 0.25], ["Te", "8f", 0, 0.3506, 0.5695], ["S", "4c", 0, 0.9287, 0.25]], "relaxed_in": "r²SCAN", "starting_structure": "a calculated one from the Open Quantum Materials Database"}, "ground_state": {"method": "r²SCAN", "program": "dft", "energy_above_hull_meV_per_atom": 67, "magnetic_order": "none"}, "notes_on_the_results": {"notes": ["For comparison, r²SCAN by the DFT code puts the limiting saddle 0.63 eV above the same form of the vacancy, with the same correction for the cell's size, where HSE06 has 0.62. r²SCAN's forces were already small for the vacancy and the saddle, which it left as the potential had relaxed them.", "On the vacancy as the potential had relaxed it, HSE06 found forces of 0.09 eV/Å (rms), and took 1 step, which moved atoms by up to 0.02 Å. On the saddle as the potential had relaxed it, HSE06 found forces of 0.10 eV/Å (rms), and took 1 step, which moved atoms by up to 0.03 Å.", "Of 2 candidate hops, the potential has a finished band for each. With no correction for the cell's size, it has the limiting hop's top at 0.55 eV. The lowest hop that this calculation left to the potential is one of 5.24 Å in the bc plane, with its top at 2.77 eV.", "In the supercell the potential has 0.55 eV for the saddle that limits its own easiest path, and on the same structures, with no atom moved, a second potential, PET-OMat, has 0.52 eV."]}, "run_times": {"this_property": ["HSE06 single point (12 atoms, 24 k-points): 10 s on 16 vCPUs (AMD EPYC).", "HSE06 single point, 4 runs (59 atoms, 4 k-points, charged cell): 46 s to 2.8 min each on 32 vCPUs (Intel Xeon), summing to 6.5 min.", "r²SCAN single point, 3 runs: from 11 s (12 atoms, 24 k-points) to 32 s (59 atoms, 4 k-points, charged cell) on 4 vCPUs, summing to 73 s.", "The learned potential PET-MAD, relaxations and nudged elastic bands for a vacancy's hops, then single points of the smaller cell in PET-OMat (59 atoms, at least 2 paths, minima and saddles relaxed again with 239 atoms): 1.9 min on 16 vCPUs (AMD EPYC).", "The learned potential PET-MAD, finite-difference Hessian to precondition DFT's steps, 2 runs (59 atoms): 33 to 34 s each on 4 vCPUs (Intel Xeon).", "Together these used 4.2 vCPU-hours."]}}